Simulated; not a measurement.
{"reaction": "InCl2(NEtMe) → InCl2(NHMe) + C2H4", "what": "Loss of an alkene from NEtMe in dichloro(ethylmethylamido)indium, in the gas", "ligands": {"NEtMe": "ethylmethylamido", "NHMe": "methylamido"}, "about": "Each species is calculated as one uncharged molecule in vacuum, in its lowest form found, whatever its form in a real solid, liquid or vapour. Molecules are chosen to fill series, and some have never been made.", "series": ["Loss of an alkene from NEtMe in MCl2(NEtMe), in the gas", "Loss of an alkene from X in InCl2X, in the gas", "Loss of an alkene from NEtMe in In(NEtMe)Z2, in the gas"], "method": {"program": "The DFT code, in Gaussian basis sets, with all electrons and scalar relativity (X2C).", "structures": "Shapes, conformers and spins were searched with the learned potential OrbMol-v2. The lowest few of each spin were then relaxed in PBE0-D3(BJ), which also gave the harmonic vibrations. That used x2c-TZVPPall on C and H, and the energies' basis on other atoms.", "energies": "Single points on those structures, each with a search for lower electronic states, in x2c-TZVPPall (quadruple zeta from K on) with added diffuse functions, and with no counterpoise correction. Open shells are unrestricted, and so is a singlet where that lowers it. Each species has the spin that is lowest in ωB97M-V, which is the main method. ωB97M(2) is a double hybrid.", "CCSD(T)": "On restricted Hartree–Fock orbitals, in x2c-TZVPPall, plus MP2's change on going to x2c-QZVPPall with added diffuse functions. Hf to Hg instead have cc-pwCVTZ-PP and cc-pwCVQZ-PP, with core potentials. The valence is correlated, with any shells just under it, and the rest is frozen. It isn't extrapolated to a complete basis.", "thermal_terms": "An ideal gas at 1 bar, of rigid rotors with PBE0-D3(BJ)'s unscaled harmonic vibrations. The entropy of modes under about 100 cm⁻¹ is damped by Grimme's formula. Only one conformer counts, so entropies and free energies of floppy molecules are rough. All the methods share these terms, and the spin–orbit shift.", "charges_and_bond_orders": "Intrinsic charges and spin populations come from the DFT code's own form of intrinsic atomic orbitals, and bond orders are Wiberg–Mayer indices in similar orbitals.", "spin_orbit_coupling": "Its shift is that of self-consistent two-component PBE0, in a triple-zeta basis with spin–orbit core potentials on heavy atoms. A light degenerate radical has its first-order lowering instead, and a free F, Cl or Br atom has its hydride's shift plus that lowering (an atom's from the DFT code's built-in PBE atom)."}, "check_against_measurements": "This kind of step is unchecked, as the check had no such case. On 16 measured enthalpies of reductive elimination (of H2, CH4, SiH4 or a halogen, mostly from groups 13 and 14), ωB97M-V is off by a mean of 11 kJ/mol (3.7%), and passes the marks that were set beforehand.", "check_of_the_search": "Of 139 random reactions that were searched again, with 2.5 times the effort and other random starts, 0 of 263 species and 2 of 32 saddles came out over 4 kJ/mol lower. The largest fall in a barrier was 41 kJ/mol (13%). The reaction enthalpies moved by a mean of 0.1 kJ/mol (0.04%). That leaves out 1 whose repeat hadn't ended.", "products_less_reactants": {"enthalpy_at_298_K_kJ_per_mol": {"ωB97M-V": 81.8, "PBE0-D3(BJ)": 95.2, "r²SCAN-D4": 87.9, "ωB97M(2)": 84.8, "CCSD(T)": 79.2}, "agreement": "The 5 values agree on its sign. They span 16 kJ/mol, or 20% of ωB97M-V's.", "its_parts_kJ_per_mol": {"ωB97M-V electronic energy": 92.0, "spin–orbit shift": 0.0, "PBE0-D3(BJ) zero-point energy": -13.8, "heating to 298 K": 3.5}, "PBE0-D3(BJ)_entropy_at_298_K_J_per_mol_K": 169, "ωB97M-V_Gibbs_energy_at_1_bar_kJ_per_mol": {"298 K": 31, "500 K": -4, "700 K": -39}, "D3(BJ)_dispersion's_part_of_PBE0's_value_kJ_per_mol": 12.9}, "barrier": {"path": "One step, in the reactant's spin, in which a hydrogen moves from the alkyl group's second carbon to the ligand's donor atom, whose bond to that group breaks. No other mechanism was searched, and one may be faster.", "search": "It's the lowest found in 24 tries with the learned potential OrbMol-v2, refined in ωB97M-V. Only the potential's own saddle, which lies close by, was followed downhill to both sides.", "check_against_measurements": "This kind of step is unchecked, as the check had no such case. A check on 9 measured activation energies (of β-hydride elimination from alkyls of B, Al and Ga, and of the decay of SiH4, Si2H6 and GeH4) missed its marks, as only 5 gave a saddle in PBE0. With ωB97M-V added for such saddles, 9 of the same cases give one, and ωB97M-V is off by a mean of 10 kJ/mol (6.3%), and most on Si2H6, whose saddle lies under its products. Its changes between like molecules are 83% off, and too few are clear for a verdict.", "notes": ["PBE0-D3(BJ) gave no saddle here that could be followed down to both sides, so for this barrier the structures and vibrations of the saddle and the reactants are ωB97M-V's."], "from_the_separate_reactants_to_the_saddle_without_tunnelling": {"enthalpy_at_298_K_kJ_per_mol": {"ωB97M-V": 280.3, "PBE0-D3(BJ)": 256.6, "r²SCAN-D4": 242.2, "ωB97M(2)": 276.9, "CCSD(T)": 268.5}, "agreement": "The 5 values agree on its sign. They span 38 kJ/mol, or 14% of ωB97M-V's.", "its_parts_kJ_per_mol": {"ωB97M-V electronic energy": 297.1, "spin–orbit shift": 0.0, "ωB97M-V zero-point energy": -16.6, "heating to 298 K": -0.3}, "ωB97M-V_entropy_at_298_K_J_per_mol_K": 5, "ωB97M-V_Gibbs_energy_at_1_bar_kJ_per_mol": {"298 K": 279, "500 K": 278, "700 K": 278}, "D3(BJ)_dispersion's_part_of_PBE0's_value_kJ_per_mol": -0.1}, "saddle_in_ωB97M-V_with_PBE0's_charges_and_orders": {"imaginary_wavenumber_cm⁻¹": 1164, "breaking": [{"bond": "C–H", "length_Å": 1.707, "order": 0.28}, {"bond": "N–C", "length_Å": 1.566, "order": 0.85}], "forming": [{"bond": "N–H", "length_Å": 1.149, "order": 0.58}], "moving_hydrogen's_intrinsic_charge_e": 0.28, "centre's_intrinsic_charge_e": 0.97, "atoms_Å": "In 0.000 0.000 0.000; Cl 1.164 -0.219 1.992; Cl -1.416 1.797 -0.276; C -1.268 -2.375 -3.093; C -0.322 -1.264 -2.849; N 0.083 -1.590 -1.372; C 1.330 -2.394 -1.312; H -2.305 -2.090 -3.233; H -0.778 -2.346 -1.458; H -0.944 -3.145 -3.784; H 0.596 -1.252 -3.436; H -0.759 -0.262 -2.848; H 1.523 -2.721 -0.292; H 2.182 -1.821 -1.671; H 1.191 -3.268 -1.949"}}, "rates": {"method": "Transition-state theory for this one path, with no tunnelling or recrossing. It's capped where the step or its reverse would outrun the collisions of hard spheres 5 Å across. It's the forward rate alone, in the high-pressure limit, so a small molecule at a reactor's pressure can be far slower, and a surface far faster. The rates aren't checked against measurements, and an error of 10 kJ/mol changes one 8-fold at 300 °C. The methods share their entropies, whose error can be tenfold too, and isn't in the spread.", "200 °C": {"log10_of_the_rate_per_s": {"ωB97M-V": -17.8, "PBE0-D3(BJ)": -15.1, "r²SCAN-D4": -13.5, "ωB97M(2)": -17.4, "CCSD(T)": -16.4}, "spread_across_methods_in_powers_of_ten": 4.2, "in_ωB97M-V": {"set_by": "the saddle", "ΔH_kJ_per_mol": 281, "log10_of_the_prefactor_of_exp(−ΔH/RT)_per_s": 13.2}}, "300 °C": {"log10_of_the_rate_per_s": {"ωB97M-V": -12.3, "PBE0-D3(BJ)": -10.1, "r²SCAN-D4": -8.8, "ωB97M(2)": -12.0, "CCSD(T)": -11.2}, "spread_across_methods_in_powers_of_ten": 3.5, "in_ωB97M-V": {"set_by": "the saddle", "ΔH_kJ_per_mol": 281, "log10_of_the_prefactor_of_exp(−ΔH/RT)_per_s": 13.3}}, "400 °C": {"log10_of_the_rate_per_s": {"ωB97M-V": -8.4, "PBE0-D3(BJ)": -6.6, "r²SCAN-D4": -5.5, "ωB97M(2)": -8.2, "CCSD(T)": -7.5}, "spread_across_methods_in_powers_of_ten": 3.0, "in_ωB97M-V": {"set_by": "the saddle", "ΔH_kJ_per_mol": 281, "log10_of_the_prefactor_of_exp(−ΔH/RT)_per_s": 13.4}}}, "species": [{"species": "InCl2(NEtMe)", "name": "dichloro(ethylmethylamido)indium", "formula": "C3H8Cl2InN", "spin": "singlet", "starts_relaxed": {"by the learned potential": 32, "by DFT, until clearly higher": 2}, "in_PBE0-D3(BJ)": {"bonds_to_the_centre": [{"ligand": "Cl", "count": 1, "distances_Å": {"In–Cl": 2.322}, "bond_order": 0.88, "relaxed_force_constant_N_per_m": 207, "ligand's_intrinsic_charge_e": -0.38}, {"ligand": "Cl", "count": 1, "distances_Å": {"In–Cl": 2.307}, "bond_order": 0.9, "relaxed_force_constant_N_per_m": 218, "ligand's_intrinsic_charge_e": -0.36}, {"ligand": "NEtMe", "count": 1, "distances_Å": {"In–N": 1.989}, "bond_order": 0.95, "relaxed_force_constant_N_per_m": 325, "ligand's_intrinsic_charge_e": -0.26}], "angles_degrees": {"Cl–In–Cl": [115], "Cl–In–N": [114, 131]}, "centre's_charge_e": {"intrinsic": 1.0, "Bader": 1.61}, "dipole_moment_D": 3.49, "highest_filled_level_eV": -6.68, "orbital_gap_eV": 4.73, "zero_point_energy_kJ_per_mol": 294.2, "entropy_at_298_K_J_per_mol_K": 438, "strongest_harmonic_infrared_bands_[cm⁻¹,km/mol]": [[374, 72], [1203, 63], [1272, 56], [2968, 71], [2985, 165]], "atoms_Å": "In 0.000 0.000 0.000; Cl 1.329 0.355 1.871; Cl -2.170 0.756 0.207; C -1.104 -0.856 -2.916; C 0.348 -1.248 -2.786; N 0.927 -0.905 -1.510; C 2.316 -1.281 -1.383; H -1.239 0.223 -2.808; H -1.722 -1.353 -2.164; H -1.490 -1.138 -3.896; H 0.449 -2.332 -2.948; H 0.929 -0.766 -3.587; H 2.712 -1.004 -0.405; H 2.932 -0.787 -2.146; H 2.447 -2.364 -1.503"}}, {"species": "InCl2(NHMe)", "name": "dichloro(methylamido)indium", "formula": "CH4Cl2InN", "spin": "singlet", "starts_relaxed": {"by the learned potential": 24, "by DFT, until clearly higher": 1}, "in_PBE0-D3(BJ)": {"bonds_to_the_centre": [{"ligand": "Cl", "count": 2, "distances_Å": {"In–Cl": 2.308}, "bond_order": 0.91, "relaxed_force_constant_N_per_m": 216, "ligand's_intrinsic_charge_e": -0.37}, {"ligand": "NHMe", "count": 1, "distances_Å": {"In–N": 1.987}, "bond_order": 0.96, "relaxed_force_constant_N_per_m": 258, "ligand's_intrinsic_charge_e": -0.3}], "angles_degrees": {"Cl–In–Cl": [118], "Cl–In–N": [119, 122]}, "centre's_charge_e": {"intrinsic": 1.05, "Bader": 1.62}, "dipole_moment_D": 3.01, "highest_filled_level_eV": -7.2, "orbital_gap_eV": 5.13, "zero_point_energy_kJ_per_mol": 146.3, "entropy_at_298_K_J_per_mol_K": 388, "strongest_harmonic_infrared_bands_[cm⁻¹,km/mol]": [[381, 74], [410, 61], [596, 46], [1129, 101], [3011, 88]], "atoms_Å": "In 0.000 0.000 0.000; Cl -1.474 -0.676 1.643; Cl -0.345 2.054 -1.003; C 2.517 -0.755 -1.561; N 1.449 -1.179 -0.678; H 2.215 0.136 -2.114; H 2.739 -1.531 -2.301; H 3.446 -0.514 -1.034; H 1.672 -1.993 -0.129"}}, {"species": "C2H4", "name": "ethylene", "formula": "C2H4", "smiles": "C=C", "spin": "singlet"}], "run_times": ["search over shapes, conformers and spins, with the learned potential OrbMol-v2, 3 runs (6 to 15 atoms): 14 to 74 s each on 4 vCPUs (AMD EPYC).", "PBE0-D3(BJ) relaxations and vibrations, in the DFT code (15 atoms): 243 s on 8 vCPUs (AMD EPYC).", "single points in four functionals, with PBE0's charges and bond orders, in the DFT code, 3 runs (15 atoms): 101 to 189 s each on 8 vCPUs (AMD EPYC).", "PBE0-D3(BJ) relaxations and vibrations, in the DFT code, 2 runs (6 to 9 atoms): 10 to 218 s each on 4 vCPUs (AMD EPYC).", "single points in four functionals, with PBE0's charges and bond orders, in the DFT code, 2 runs (6 to 9 atoms): 17 to 135 s each on 4 vCPUs (AMD EPYC).", "PBE0 single points without and with spin–orbit coupling, in the DFT code, 5 runs (6 to 15 atoms): 3 to 34 s each on 4 vCPUs (AMD EPYC).", "CCSD(T) in a triple-zeta basis, and MP2 in a quadruple-zeta one, in the DFT code, 4 runs (9 to 15 atoms): 38 to 259 s each on 16 vCPUs (AMD EPYC).", "CCSD(T) in a triple-zeta basis, and MP2 in a quadruple-zeta one, in the DFT code (6 atoms): 5 s on 4 vCPUs (AMD EPYC).", "search for the saddle point, with the learned potential OrbMol-v2 (15 atoms): 241 s on 4 vCPUs (AMD EPYC).", "PBE0-D3(BJ) saddle search and vibrations, in the DFT code (15 atoms): 815 s on 8 vCPUs (AMD EPYC).", "ωB97M-V saddle search, relaxations and vibrations, in the DFT code (15 atoms): 331 s on 16 vCPUs (AMD EPYC)."]}